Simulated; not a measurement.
{"formula": "Ti5Fe4Cu", "space_group": "P4/mmm", "property": "magnetic ground state among collinear orders", "method": {"name": "r²SCAN", "program": "dft", "known_error": "On metals of V to Ni other than oxides and halides in our tests, it told rightly whether a magnet has a net moment or is an antiferromagnet in 82 of 96, made strong magnets' net moments 14% too large on average, and gave moments to 13 of 22 that have no magnetic order. Its competing phases and elements may have used any of our builds. Put on one zero, their energies agreed within 0.13 meV per atom in nine of ten, but about one magnetic run in fifty ended in another state."}, "notes": ["The moments are spins alone, and a site's is that within a sphere whose radius is about 0.4 of its atom's shortest bond.", "A label such as Ti1 counts that element's sites, in the structure's order.", "Moments that are too large can reverse the polarisation's sign, as they do in iron.", "r²SCAN puts the magnetic metals Cr, Fe and Co too low in energy beside many of their compounds, so one that has been made can seem unstable, most of all where that element is among its competing phases.", "In our tests r²SCAN made most magnetic metals' net moments too large, a few by over half. A weak moment can be several times too large, and even a large one may not be real."], "caution": "Some of these results are doubtful; see the notes after them.", "values": {"magnetic_order": "ferrimagnetic", "kind_of_order_is_decided_in_this_method": false, "net_moment_μB_per_formula_unit": 0.37, "magnetisation_T": 0.032, "site_moments_μB": {"Ti1": -0.54, "Ti2": -0.6, "Ti3": -0.55, "Fe1": 0.97, "Fe2": 1.43, "Cu": -0.06}, "spin_polarisation_at_fermi_level_percent": -2, "list_of_orders": [{"order": "the ground state's order (spins opposed in all of the Fe2–Ti3 pairs at 2.54 Å, all of the Fe1–Ti1 pairs at 2.57 Å, none of the Ti1–Ti2 pairs at 2.95 Å, none of the Fe1–Fe1 pairs at 2.97 Å and none of the Ti3–Ti3 pairs at 3.26 Å)", "energy_meV_per_magnetic_atom": 0}, {"order": "spins opposed in all of the Fe2–Ti3 pairs at 2.54 Å, all of the Fe1–Ti1 pairs at 2.57 Å, none of the Ti1–Ti2 pairs at 2.95 Å, none of the Fe1–Fe1 pairs at 2.97 Å and all of the Ti3–Ti3 pairs at 3.26 Å", "energy_meV_per_magnetic_atom": 1.2}, {"order": "spins opposed in all of the Fe2–Ti3 pairs at 2.54 Å, 1/5 of the Fe1–Fe1 pairs at 2.97 Å and all of the Ti3–Ti3 pairs at 3.26 Å (0.4 μB on only 4/5 of the Ti and 0.3 to 1.4 μB on Fe)", "energy_meV_per_magnetic_atom": 9.6}]}, "structure": {"cell": {"a": 2.975, "c": 15.047}, "sites": [["Ti", "1a", 0, 0, 0], ["Ti", "2g", 0, 0, 0.1959], ["Ti", "2g", 0, 0, 0.3916], ["Fe", "2h", 0.5, 0.5, 0.0984], ["Fe", "2h", 0.5, 0.5, 0.2974], ["Cu", "1d", 0.5, 0.5, 0.5]], "relaxed_in": "r²SCAN", "starting_structure": "a calculated one from the Alexandria database"}, "ground_state": {"method": "r²SCAN", "program": "dft", "energy_above_hull_meV_per_atom": 24}, "notes_on_the_results": {"notes": ["By their coarse meshes of k-points, the list's energies can be several meV off.", "The polarisation is averaged over about 0.1 eV, and is negative since it favours the minority spin.", "The magnetic order is undecided, since the lowest states are too close to rank with confidence. One of them has opposed spins and no net moment, and the values are for another.", "This is the lowest state found from 77 collinear starts. The list's distances and energies, per Fe, are from rougher runs with fewer k-points, on the structure relaxed from parallel spins. Some spins of a parallel start turned over by themselves, so there is no relaxed parallel state to compare with. The list leaves out further states, from +9.8 up."]}}